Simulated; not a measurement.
{"formula": "Tl3LaY2S6", "space_group": "C2/m", "property": "refractive index and optical absorption", "method": {"name": "r²SCAN+rVV10 by independent particles, moved to HSE06's gap, without excitons, local fields, phonons or spin–orbit coupling", "program": "dft", "known_error": "In our tests on 54 crystals with direct gaps over 1.2 eV, it missed the refractive index measured below the gap by 3% on average, while Abbe numbers were about a quarter too high, and absorption near the edge was often only half the measured."}, "notes": ["If p, d or f levels of Tl form a band edge, spin–orbit coupling mixes them, which can brighten a weak or forbidden transition, though not one that parity forbids, and can shrink the spread between polarisations. r²SCAN+rVV10 misplaces the f levels of La, so the transitions from or to them are unreliable.", "The onsets share the error of HSE06's gap. In our tests on 150 semiconductors to which it gave 1 to 4 eV, HSE06 missed the measured gap by 0.3 eV on average, and was up to about 1 eV too narrow in ionic ones.", "Coordinates of k are in the reciprocal axes of the conventional cell.", "The remaining notes are on the crystal's structure and ground state.", "The gap in r²SCAN+rVV10 is typically 20 to 30% too narrow, by our tests.", "With spin–orbit coupling a gap in r²SCAN+rVV10 is usually too narrow, so it needn't be nearer the real one than the gap without."], "caution": "Some of these results are doubtful; see the notes after them.", "values": {"refractive_index_at_long_wavelengths": 2.57, "electronic_permittivity": 6.59, "refractive_index_at_589_nm": 2.75, "refractive_index_at_589_nm_by_polarisation": {"along a": 2.72, "along b": 2.73, "perpendicular to the ab plane": 2.81}, "birefringence_at_long_wavelengths": 0.061, "birefringence_at_589_nm": 0.081, "abbe_number": null, "onset_of_direct_absorption_at_1_per_μm_eV": 3.17, "onset_above_band_gap_eV": 0.87, "onset_of_direct_absorption_at_10_per_μm_eV": 3.68, "direct_absorption_at_589_nm_per_μm": 0, "efficiency_of_an_ideal_solar_cell_0.5_μm_thick_by_direct_absorption_percent": 2.7}, "structure": {"cell": {"a": 7.073, "b": 12.24, "c": 7.788, "beta": 107.58}, "sites": [["Tl", "2a", 0, 0, 0], ["Tl", "4g", 0, 0.3352, 0], ["La", "2d", 0, 0.5, 0.5], ["Y", "4h", 0, 0.1666, 0.5], ["S", "4i", 0.2205, 0, 0.7006], ["S", "8j", 0.2413, 0.3266, 0.7039]], "relaxed_in": "r²SCAN+rVV10", "starting_structure": "a calculated one from the Alexandria database"}, "ground_state": {"method": "r²SCAN+rVV10", "program": "dft", "energy_above_hull_meV_per_atom": 10, "magnetic_order": "none"}, "notes_on_the_results": {"notes": ["Every transition is moved up by 0.35 eV, which makes the least direct gap 2.62 eV, as in HSE06. The band gap in HSE06 is 2.30 eV, and without phonons nothing is absorbed between the two.", "The transition across r²SCAN+rVV10's least direct gap, at the zone-boundary point k = (0, 0, 0.5), is weak: its Kane energy 2|p|²/m is 0.18 eV, as a mean over polarisations. That is summed over the 2 transitions within about 0.03 eV of the lowest. The first transition at that point whose mean Kane energy is 1 eV or more lies 1.53 eV higher.", "Direct absorption that is under 1 per μm, but can still matter in a thick piece, begins at the least direct gap of 2.62 eV.", "Some polarisation reaches 1 per μm at 3.13 eV, and at 3.39 eV all of them do, a spread of 0.26 eV. The first polarisation lies at 29° from c and the last along a, 80° apart.", "Up to 10 eV, the mean ε₂, smoothed by 0.1 eV, has peaks of 14 at 4.5 eV and 3.6 at 7.9 eV.", "The mean index rises by 0.1602 from 656 to 486 nm, for an Abbe number of 10.9, which doesn't count, since the crystal absorbs at or near those wavelengths.", "Sunlight (AM1.5G) offers 9.0 mA/cm² above the band gap of 2.30 eV, of which a film 500 nm thick on a mirror, with no reflection at its front, absorbs 1.5 by direct transitions. With only the radiative loss of a perfect absorber with that gap, a film's efficiency would be 2.7%. With so indirect a gap a real film also absorbs with a phonon's help, as silicon does, and could be far more efficient.", "Spin–orbit coupling, which is left out, narrows the least direct gap by 0.17 eV, and may move the onsets by as much."]}, "run_times": {"this_property": ["HSE06 single point with band energies (12 atoms, 30 k-points, bands at 7 k-points): 22 s on 16 vCPUs (Intel Xeon).", "r²SCAN+rVV10 single point with independent-particle optics (12 atoms, 63 k-points, 134 bands, k·p interpolation between the k-points): 3.9 min on 4 vCPUs (Intel Xeon).", "r²SCAN+rVV10 single point with independent-particle optics (12 atoms, 63 k-points, 1 k-point for the optics, 44 empty bands): 41 s on 4 vCPUs (Intel Xeon).", "Together these used 24 vCPU-minutes."]}}